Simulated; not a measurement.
{"formula": "CsDyMo2O8", "space_group": "P2/c", "property": "electric field gradients and quadrupole couplings", "method": {"name": "r²SCAN", "program": "our DFT code", "known_error": "In our tests on 74 crystals, 83 quadrupole couplings of various elements lay typically 10% from the measured ones, and within 25% four times in five, though small ones can be far off."}, "notes": ["The gradients are for atoms at rest. Vzz is the tensor's principal value of largest size. A coupling is the size of eQVzz/h, for the isotope's tabulated quadrupole moment Q (Stone, IAEA, INDC(NDS)-0833, 2021). A site's number counts its element's sites in the structure's order.", "Any hyperfine field from the 4f moments of Dy is left out.", "The remaining notes are on the crystal's structure and ground state.", "Dy is calculated as trivalent, with its 4f electrons held in the core, so their moment and levels are left out. Its PAW file is pslibrary's, regenerated with an added f projector that was set by agreement with VASP.", "The gap in r²SCAN is usually too narrow, but the 4f levels that are left out, above all Pr's and Tb's, can really lie inside a wide gap, and make the real one narrower still."], "caution": "Some of these results are doubtful; see the notes after them.", "values": {"sites": {"Cs": {"Vzz_1e21_V_per_m2": 7.19, "asymmetry": 0.4, "isotope": "133Cs", "quadrupole_coupling_size_MHz": 0.596, "highest_NQR_line_MHz": 0.126}, "Dy": {"Vzz_1e21_V_per_m2": null}, "Mo": {"Vzz_1e21_V_per_m2": -8.09, "asymmetry": 0.43, "isotope": "95Mo", "quadrupole_coupling_size_MHz": 4.3, "highest_NQR_line_MHz": 1.25}, "O1": {"Vzz_1e21_V_per_m2": 0.7, "asymmetry": 0.65, "Vzz_axis": "at 21° to its shortest bond (to Mo)", "isotope": "17O", "quadrupole_coupling_size_MHz": 0.431, "highest_NQR_line_MHz": 0.121}, "O2": {"Vzz_1e21_V_per_m2": 2.89, "asymmetry": 0.8, "Vzz_axis": "towards a neighbouring Mo", "isotope": "17O", "quadrupole_coupling_size_MHz": 1.79, "highest_NQR_line_MHz": 0.489}, "O3": {"Vzz_1e21_V_per_m2": 2.82, "asymmetry": 0.82, "Vzz_axis": "towards a neighbouring Mo", "isotope": "17O", "quadrupole_coupling_size_MHz": 1.75, "highest_NQR_line_MHz": 0.476}, "O4": {"Vzz_1e21_V_per_m2": 3.1, "asymmetry": 0.77, "Vzz_axis": "towards a neighbouring Mo", "isotope": "17O", "quadrupole_coupling_size_MHz": 1.92, "highest_NQR_line_MHz": 0.527}}}, "structure": {"cell": {"a": 9.664, "b": 5.029, "c": 7.977, "beta": 93.07}, "sites": [["Cs", "2e", 0, 0.062, 0.25], ["Dy", "2f", 0.5, 0.9987, 0.25], ["Mo", "4g", 0.3066, 0.479, 0.4871], ["O", "4g", 0.1423, 0.3879, 0.9741], ["O", "4g", 0.3162, 0.2596, 0.3132], ["O", "4g", 0.3161, 0.2635, 0.6639], ["O", "4g", 0.4343, 0.2494, 0.9958]], "relaxed_in": "r²SCAN", "starting_structure": "a calculated one from the Materials Project"}, "ground_state": {"method": "r²SCAN", "program": "our DFT code", "energy_above_hull_meV_per_atom": 0, "magnetic_order_without_4f_moments": "none"}, "notes_on_the_results": {"notes": ["In 10²¹ V/m², Vzz comes out as −13.6 (asymmetry 0.00) at Dy. That isn't given as a value, since the 4f electrons are frozen as a round shell, which leaves out their own gradient.", "By Löwdin's projections, O2's p orbital along the axis of Vzz holds 1.53 electrons, and the two across it 1.65 each on average; O3's p orbital along the axis of Vzz holds 1.53 electrons, and the two across it 1.65 each on average; O4's p orbital along the axis of Vzz holds 1.56 electrons, and the two across it 1.68 each on average. These counts move charge from anions to cations, so they compare only between sites with like neighbours, and to about 0.03 electron. In our tests an imbalance of under 0.2 electron followed the gradient poorly.", "Where the asymmetry is near 1, Vzz's sign and axis say little."]}, "run_times": {"this_property": ["Our DFT code, r²SCAN single point with electric field gradients (24 atoms, 96 k-points): 14 s on 16 vCPUs (AMD EPYC).", "Our DFT code, r²SCAN single point (24 atoms, 96 k-points): 18 s on 16 vCPUs (AMD EPYC).", "Together these used 8.5 vCPU-minutes."]}}